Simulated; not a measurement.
{"formula": "YAuGe", "space_group": "P6_3mc", "property": "the elastic constants, and the bulk, shear and Young's moduli, in HSE06", "method": {"name": "small strains in HSE06, starting from the crystal as relaxed in HSE06", "program": "dft", "run_in": "HSE06", "as_run": ["The DFT code strained the relaxed crystal in HSE06. Its stresses are corrected for a coarse k-mesh by runs of r²SCAN. r²SCAN has next to no gap there, so a second coarse mesh checks that correction."], "by_quantity": ["bulk modulus: HSE06, Hill's mean"], "in_general": "The crystal is relaxed in HSE06, with D3 dispersion if its ground state is in HSE06+D3 or has layers, chains or molecules, and strained slightly along each independent direction, in its magnetic order. Each cell's atoms are relaxed on a coarse k-mesh, and r²SCAN's change of stress on a fine one corrects for that, except in magnetic, correlated or nearly gapless insulators. The moduli are Hill's means at 0 K. The DFT code relaxes the crystal and each strained cell's atoms, and gives the stresses. Our own scripts combine them and fit the constants.", "caveats": ["Those differ slightly, which adds to the error of any difference between the runs, and can by itself fail a check."]}, "structure": {"cell": {"a": 4.439, "c": 7.318}, "sites": [["Y", "2a", 0, 0, 0], ["Au", "2b", "1/3", "2/3", 0.2146], ["Ge", "2b", "1/3", "2/3", 0.7946]], "relaxed_in": "HSE06", "starting_structure": "a measured one from the Crystallography Open Database"}, "values": {"bulk_modulus_in_HSE06_in_GPa": 101, "shear_modulus_in_HSE06_in_GPa": 56, "Young's_modulus_in_HSE06_in_GPa": 141}, "notes_on_the_results": {"notes": ["The DFT code strained the relaxed crystal in HSE06. Its stresses are corrected for a coarse k-mesh by runs of r²SCAN. r²SCAN has next to no gap there, so a second coarse mesh checks that correction.", "Elastic constants in GPa (atoms relaxed under strains of about 2%, x along a and y in the plane of a and b): C₁₁ = 195, C₁₂ = 91.3, C₁₃ = 58.8, C₃₃ = 129, C₄₄ = 63.8.", "A polycrystal, by Hill's mean: bulk modulus 101 GPa, shear modulus 55.7 GPa, Young's modulus 141 GPa, Poisson's ratio 0.27.", "With 245 k-points on the coarse mesh in place of 144, the bulk and shear moduli are 101 and 55.9 GPa, and single strains' stiffnesses move by up to 1%.", "Held at HSE06's lattice and not its own, and with its atoms relaxed, r²SCAN gives a bulk modulus of 103 GPa and a shear modulus of 51.4 GPa."], "on_the_method": {"caveats": ["With 245 k-points on the coarse mesh in place of 144, the bulk and shear moduli are 101 and 55.9 GPa, and single strains' stiffnesses move by up to 1%."]}}, "run_times": {"this_calculation": ["r²SCAN relaxation in a fixed cell for the elastic constants, 5 runs (6 atoms, 2,250 k-points): from 19 s (3 steps) to 3.3 min (4 steps) on 16 vCPUs, summing to 8.0 min.", "HSE06 relaxation in a fixed cell for the elastic constants, 4 runs (6 atoms, 144 k-points): from 77 s to 6.0 min (both of those: 5 steps) on 16 vCPUs, summing to 12 min.", "r²SCAN single point for the elastic constants, 8 runs (6 atoms): from 5 s (144 k-points) to 27 s (245 k-points) on 4 vCPUs, summing to 1.9 min.", "r²SCAN single point for the elastic constants, 2 runs (6 atoms, 2,250 k-points): 18 to 56 s each on 4 vCPUs.", "r²SCAN single point for the elastic constants, 2 runs (6 atoms, 2,250 k-points): 19 to 21 s each on 16 vCPUs (AMD EPYC).", "HSE06 single point for the elastic constants, 4 runs (6 atoms, 245 k-points): 41 to 78 s each on 16 vCPUs (AMD EPYC), summing to 4.0 min.", "Together these used 6.9 vCPU-hours."]}}